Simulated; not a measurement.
{"formula": "Cs2NaEuCl6", "space_group": "Fm-3m", "property": "band gap", "method": {"name": "HSE06, without phonons or spin–orbit coupling", "program": "dft", "known_error": "We have no test on trivalent europium, whose empty 4f level may set the gap, and in our tests on three chalcogenides of divalent europium, whose gaps start from 4f levels, HSE06 was 1 to 1.5 eV narrower than the measured gap."}, "notes": ["The least direct gap is taken within one spin.", "HSE06 with spin–orbit coupling isn't set up here for magnets.", "Spin–orbit coupling, which is left out, splits a partly filled f shell, and may change this gap markedly.", "The remaining notes are on the crystal's structure and ground state.", "r²SCAN puts Eu's filled 4f levels too high, which narrows the gap of a compound of divalent Eu or closes it, and its volume can be 5% too small. It also binds trivalent Eu too weakly, by about 0.6 eV for each Eu atom beyond its usual error, in our test against measurement.", "r²SCAN+rVV10 can choose the wrong magnetic order, or give one to a crystal that really has none."], "caution": "The crystal's structure or ground state is in some doubt; see the notes after the results.", "structure": {"cell": {"a": 10.723}, "sites": [["Cs", "8c", 0.25, 0.25, 0.25], ["Na", "4a", 0, 0, 0], ["Eu", "4b", 0.5, 0.5, 0.5], ["Cl", "24e", 0.2514, 0, 0]], "relaxed_in": "r²SCAN+rVV10", "starting_structure": "a calculated one from the Alexandria database"}, "values": {"band_gap_eV": 2.53, "gap_type": "indirect", "valence_top_at": "Γ", "conduction_bottom_at": "L", "least_direct_gap_eV": 2.6, "least_direct_gap_at": "X", "band_gap_with_spin_orbit_eV": null}, "measured": ["Measured on Cs2NaEuCl6 (Fm-3m): optical gap 3.61 eV (nanostructure, UV-vis absorption)."], "ground_state": {"method": "r²SCAN+rVV10", "program": "dft", "energy_above_hull_meV_per_atom": 0, "band_gap_eV": 0.42, "magnetic_order": "ferromagnetic", "kind_of_order_is_decided_in_this_method": false}, "notes_on_the_results": {"notes": ["Both edges belong to the majority spin.", "The remaining notes are on the crystal's structure and ground state.", "Its Eu has a moment of about 6 μB, which marks it as trivalent, or nearly so. The real trivalent ion has no moment in its ground state, since its orbital moment, which is left out here, cancels its spin. r²SCAN+rVV10 also puts its one empty majority-spin 4f level at or just above the Fermi level, which closes any real gap or makes it far too narrow.", "The magnetic order is undecided, since the lowest states are too close to rank with confidence. The spins lie 7.5 Å or more apart and hardly couple, so they would be paramagnetic at all but the lowest temperatures.", "A distortion to a lower symmetry strains the crystal by up to 0.9% and shifts atoms by up to 0.01 Å, which is averaged out in the structure that is given."]}, "run_times": {"this_property": ["HSE06 single point with band energies (10 atoms, 3×3×3 k-mesh, bands at 3 k-points, spin-polarised): 22 s on 16 vCPUs (Intel Xeon)."]}}